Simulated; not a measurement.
{"formula": "CsAgPaTe3", "space_group": "P2_1/m", "property": "magnetic ground state among collinear orders", "method": {"name": "r²SCAN+rVV10", "program": "dft", "known_error": "On compounds of Ce, Yb and the actinides in our tests, it told rightly whether a magnet has a net moment or is an antiferromagnet in 29 of 41, and gave moments to 30 of 43 that have no magnetic order. Its competing phases and elements may have used any of our builds. Put on one zero, their energies agreed within 0.13 meV per atom in nine of ten, but about one magnetic run in fifty ended in another state."}, "notes": ["The moments are spins alone, and a site's is that within a sphere whose radius is about 0.4 of its atom's shortest bond.", "The values with spin–orbit coupling rest on a further run, with no atom moved and the spins started along c. All the others leave it out.", "Few compounds of Pa have been made, so a missing competing phase is likelier than usual.", "A partly filled 5f shell has several states in r²SCAN, and a calculation can end in one that is up to 0.1 eV per atom above the lowest, with another gap and another ranking of the magnetic orders.", "The moments on protactinium are the spins alone, without the orbital moment, which opposes the spin and is usually as large or larger. The real moments on protactinium, and their order, may be quite different, or they may vanish.", "The fillings of the 5f orbitals in these states weren't compared, so some of the difference between them may not be a coupling of the spins.", "With moments on an open 5f shell, the gap in r²SCAN+rVV10 was typically one to two thirds of HSE06's in our tests, both without spin–orbit coupling, which may narrow them.", "With spin–orbit coupling a gap in r²SCAN+rVV10 is usually too narrow, so it needn't be nearer the real one than the gap without."], "caution": "Some of these results are doubtful; see the notes after them.", "structure": {"cell": {"a": 9.955, "b": 4.533, "c": 10.777, "beta": 111.01}, "sites": [["Cs", "2e", 0.2225, 0.25, 0.2607], ["Ag", "2e", 0.0797, 0.25, 0.5929], ["Pa", "2e", 0.6888, 0.25, 0.1589], ["Te", "2e", 0.112, 0.25, 0.8668], ["Te", "2e", 0.5318, 0.25, 0.8486], ["Te", "2e", 0.771, 0.25, 0.4558]], "relaxed_in": "r²SCAN+rVV10", "starting_structure": "a calculated one from the Alexandria database"}, "values": {"magnetic_order": "antiferromagnetic", "kind_of_order_is_decided_in_this_method": true, "net_moment_μB_per_formula_unit": 0.0, "site_moments_μB": {"Pa": [1.05, -1.05]}, "with_spin_orbit": {"sizes_of_spin_moments_μB": {"Pa": 0.95}}, "without_it_on_the_same_k_points": {"sizes_of_spin_moments_μB": {"Pa": 1.05}}, "list_of_orders": [{"order": "the ground state's order (spins opposed in all of the Pa–Pa pairs at 4.44 Å, half at 4.63 Å, half at 8.04 Å and half at 8.48 Å)", "energy_meV_per_magnetic_atom": -61}, {"order": "spins opposed in none of the Pa–Pa pairs at 4.44 Å, none at 4.63 Å, all at 8.04 Å and none at 8.48 Å", "energy_meV_per_magnetic_atom": 0.0}, {"order": "parallel spins", "energy_meV_per_magnetic_atom": 0}, {"order": "spins opposed in none of the Pa–Pa pairs at 4.44 Å, none at 4.63 Å, all at 8.04 Å and all at 8.48 Å", "energy_meV_per_magnetic_atom": 0.0}]}, "ground_state": {"method": "r²SCAN+rVV10", "program": "dft", "energy_above_hull_meV_per_atom": 3}, "notes_on_the_results": {"notes": ["By their coarse meshes of k-points, the list's energies can be several meV off.", "Spins are opposed in all of the Pa–Pa pairs at 4.53 Å and in half at 4.66 Å. The spins form alternating (012) layers, 3.4 Å apart.", "This is the lowest state found from ten collinear starts. The list's distances and energies, per Pa, are from rougher runs with fewer k-points, on the structure relaxed from parallel spins. With the two compared states relaxed and with the full k-points, this state lies 78 meV per Pa below parallel spins. The list leaves out further states, from +0.1 up. In the list, the states at 0.0 and 0 are metals.", "The ground state's band edges weren't searched for again with spin–orbit coupling, so its gap with that may be too wide."]}}